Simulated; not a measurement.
{"formula": "Ag3Ga2Al4", "space_group": "P-1", "property": "plasma frequency and Fermi velocity", "method": {"name": "r²SCAN", "program": "The DFT code and BoltzTraP2 26.3.1", "known_error": "In our tests on 28 metals, its plasma frequencies missed the measured ones by 13% in the median and were mostly too high, most of all in the magnets Fe and FeSn, at 1.7 and 2.6 times the measured."}, "notes": ["BoltzTraP2 interpolated the bands from 16202 irreducible k-points. The sums over the Fermi surface are at 300 K, without spin–orbit coupling. The plasma frequency is Drude's, unscreened. All electrons are taken to have one mean free path λ, which isn't calculated. Correlations that make electrons heavier are left out."], "values": {"plasma_frequency_eV": 7.68, "rms_fermi_velocity_1e5_m_per_s": 11.1, "resistivity_times_mean_free_path_1e-16_ohm_m2": 9.75, "lowest_plasma_frequency_eV": 7.06, "highest_plasma_frequency_eV": 8.18, "resistivity_times_mean_free_path_along_best_axis_1e-16_ohm_m2": 8.91, "resistivity_times_mean_free_path_along_worst_axis_1e-16_ohm_m2": 11.1}, "structure": {"cell": {"a": 4.951, "b": 5.006, "c": 6.358, "alpha": 74.04, "beta": 84.82, "gamma": 81.24}, "sites": [["Ag", "1a", 0, 0, 0], ["Ag", "2i", 0.23, 0.1217, 0.5429], ["Ga", "2i", 0.1154, 0.5485, 0.779], ["Al", "2i", 0.3302, 0.669, 0.3328], ["Al", "2i", 0.4556, 0.2228, 0.1087]], "relaxed_in": "r²SCAN", "starting_structure": "a calculated one from the Alexandria database"}, "ground_state": {"method": "r²SCAN", "program": "dft", "energy_above_hull_meV_per_atom": 82, "magnetic_order": "none"}, "notes_on_the_results": {"notes": ["The plasma frequency is 8.18 eV at 17° from [10−1], 7.77 at 21° from a and 7.06 at 14° from the normal to the ac plane, with a root mean square of 7.68. On their own k-mesh, these sums have 0.30 states per eV and atom at the Fermi level.", "The resistivity times λ is 8.91 × 10⁻¹⁶ Ω m² at 20° from [10−1], 9.46 at 17° from a and 11.1 at 12° from the normal to the ac plane, with a harmonic mean of 9.75."]}, "run_times": {"this_property": ["r²SCAN single point with band energies, 23 runs (9 atoms, 320 k-points): from 11 s (bands at 272 k-points) to 44 s (bands at 1,473 k-points) on 16 vCPUs, summing to 8.4 min.", "BoltzTraP2, band interpolation and Boltzmann transport, 3 runs (9 atoms): from 16 s (6 bands, 729 irreducible k-points) to 32 s (6 bands, 2,018 irreducible k-points) on 4 vCPUs (AMD EPYC), summing to 65 s.", "BoltzTraP2, band interpolation and Boltzmann transport, 2 runs (9 atoms, 6 bands): 71 s (5,722 irreducible k-points) and 11 min (16,202 irreducible k-points) on 32 vCPUs (AMD EPYC).", "Together these used 8.8 vCPU-hours."]}}